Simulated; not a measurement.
{"formula": "Y3Mg2RhPt2Zn", "space_group": "Amm2", "property": "electric field gradients and quadrupole couplings", "method": {"name": "r²SCAN", "program": "dft", "known_error": "These runs use's own PAW data, which differ from the ground state's."}, "notes": ["The gradients are for atoms at rest. Vzz is the tensor's principal value of largest size. A coupling is the size of eQVzz/h, for the isotope's tabulated quadrupole moment Q (Stone, IAEA, INDC(NDS)-0833, 2021). A site's number counts its element's sites in the structure's order.", "Spin–orbit coupling is left out, which can move the gradients at and beside Pt. In our tests it moved some heavy elements' by next to nothing, and Bi's in Bi₂Se₃ by over half.", "At Y1, Y2, Mg, Rh and Zn, a coarser mesh of k-points may change the gradient by up to a quarter, or by 0.04 × 10²¹ V/m² where it is small.", "We haven't compared a gradient at Pt with measurement, so the known error doesn't cover it."], "values": {"sites": {"Y1": {"Vzz_1e21_V_per_m2": 2.88, "asymmetry": 0.26}, "Y2": {"Vzz_1e21_V_per_m2": 2.45, "asymmetry": 0.09}, "Mg": {"Vzz_1e21_V_per_m2": -0.82, "asymmetry": 0.27, "isotope": "25Mg", "quadrupole_coupling_size_MHz": 3.95, "highest_NQR_line_MHz": 1.17}, "Rh": {"Vzz_1e21_V_per_m2": -7.27, "asymmetry": 0.77}, "Pt": {"Vzz_1e21_V_per_m2": 18.6, "asymmetry": 0.54, "Vzz_axis": "along a"}, "Zn": {"Vzz_1e21_V_per_m2": 3.22, "asymmetry": 0.34, "isotope": "67Zn", "quadrupole_coupling_size_MHz": 9.49, "highest_NQR_line_MHz": 2.79}}}, "structure": {"cell": {"a": 3.948, "b": 12.684, "c": 7.355}, "sites": [["Y", "2a", 0, 0, 0], ["Y", "4d", 0, 0.1964, 0.3633], ["Mg", "4e", 0.5, 0.1188, 0.6952], ["Rh", "2a", 0, 0, 0.5538], ["Pt", "4e", 0.5, 0.17, 0.067], ["Zn", "2b", 0.5, 0, 0.3258]], "relaxed_in": "r²SCAN", "starting_structure": "a calculated one from the Open Quantum Materials Database"}, "ground_state": {"method": "r²SCAN", "program": "dft", "energy_above_hull_meV_per_atom": 17, "magnetic_order": "none"}, "notes_on_the_results": {"notes": ["By Löwdin's projections in the DFT code, Pt's d orbitals hold 9.16 electrons, and dxy + dx²−y² − (dxz + dyz)/2 − dz² is +0.04, with z along the axis of Vzz. These counts move charge from anions to cations, so they compare only between sites with like neighbours, and to about 0.03 electron. A positive imbalance makes Vzz more positive, but uneven p orbitals, which aren't counted, often outweigh it.", "The gradient at Pt is what is left of large parts that cancel."]}, "run_times": {"this_property": ["r²SCAN single point with electric field gradients (9 atoms, 2,112 k-points): 1.9 min on 4 vCPUs (Intel Xeon).", "r²SCAN single point with electric field gradients on a coarser k-mesh as a check (9 atoms, 1,092 k-points): 1.7 min on 4 vCPUs (Intel Xeon).", "r²SCAN single point (9 atoms, 480 k-points): 56 s on 4 vCPUs (AMD EPYC).", "Together these used 18 vCPU-minutes."]}}